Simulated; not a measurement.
{"formula": "Ba2PdAuP2", "space_group": "P-6m2", "property": "relaxed structure and formation energy", "method": {"name": "r²SCAN+rVV10", "program": "dft"}, "notes": ["A learned potential took the relaxation's first steps, and DFT finished it. No distortion of lower symmetry was looked for, except any that an order of spins or orbitals brings, so the crystal may be unstable against one.", "The values with spin–orbit coupling rest on a further run, with no atom moved. All the others leave it out.", "The hull is built from a list of measured and predicted phases of these elements, in the same method. Most of those were relaxed by a learned potential and then loosely by DFT, which in a few left the potential's cell as it was.", "In our tests the cohesive energies of 22 transition metals missed by 0.4 eV per atom on average, and a compound carries its elements' errors in proportion.", "The states at the Fermi level are averaged over about 0.1 eV.", "A label such as P1 counts that element's sites, in the structure's order.", "Our list of phases has no other structure of this formula, so none was compared."], "structure": {"cell": {"a": 4.291, "c": 9.301}, "sites": [["Ba", "2g", 0, 0, 0.2412], ["Pd", "1c", "1/3", "2/3", 0], ["Au", "1f", "2/3", "1/3", 0.5], ["P", "1d", "1/3", "2/3", 0.5], ["P", "1e", "2/3", "1/3", 0]], "relaxed_in": "r²SCAN+rVV10", "before_relaxation": {"source": "a calculated one from the Open Quantum Materials Database", "space_group": "P-6m2", "cell": {"a": 4.337, "c": 9.459}, "sites": [["Ba", "2g", 0, 0, 0.2407], ["Pd", "1c", "1/3", "2/3", 0], ["Au", "1f", "2/3", "1/3", 0.5], ["P", "1d", "1/3", "2/3", 0.5], ["P", "1e", "2/3", "1/3", 0]]}}, "values": {"formation_energy_eV_per_atom": -1.066, "energy_above_hull_meV_per_atom": 11, "cohesive_energy_eV_per_atom": 4.37, "band_gap_eV": 0.0, "states_at_fermi_level_per_eV_per_atom": 0.2, "unenhanced_sommerfeld_coefficient_mJ_per_K2_per_mol_of_atoms": 0.48, "density_g_per_cm3": 7.17, "volume_Å3_per_atom": 24.71, "magnetic_order": "none", "formation_energy_with_spin_orbit_eV_per_atom": -1.07, "band_gap_with_spin_orbit_eV": 0.0, "states_at_fermi_level_with_spin_orbit_per_eV_per_atom": 0.2, "dimensions_of_bonding": 3, "is_polar": false, "nearest_neighbours_Å": {"Au–P": 2.48, "Pd–P": 2.48, "Ba–Pd": 3.34}, "neighbours": {"Ba": "3 Pd at 3.34 Å, 6 P (3 at 3.34 and 3 at 3.45 Å) and 3 Au at 3.45 Å [BaP₆ octahedron, angles 77 to 102°]", "Pd": "3 P at 2.48 Å and 6 Ba at 3.34 Å [PdP₃ trigonal plane]", "Au": "3 P at 2.48 Å and 6 Ba at 3.45 Å [AuP₃ trigonal plane]", "P1": "3 Au at 2.48 Å and 6 Ba at 3.45 Å [PAu₃Ba₆ tricapped trigonal prism]", "P2": "3 Pd at 2.48 Å and 6 Ba at 3.34 Å [PPd₃Ba₆ tricapped trigonal prism]"}, "lowest_mixture_of_other_formulas": [{"formula": "BaAuP", "space_group": "P6_3/mmc", "share_of_atoms": 0.5, "formation_energy_eV_per_atom": -1.039, "structure_is_from": "the Materials Project"}, {"formula": "BaPdP", "space_group": "P2_13", "share_of_atoms": 0.5, "formation_energy_eV_per_atom": -1.114, "structure_is_by_analogy": true}], "energy_above_that_mixture_meV_per_atom": 11}, "notes_on_the_results": {"notes": ["Through its 6 P, Ba shares faces with 2 Ba, edges with 6 Ba, 3 Pd and 3 Au, and corners with 12 Ba (Ba–P–Ba 136 to 138°), 3 Pd and 3 Au. Through its 3 P, Pd shares edges with 6 Ba, and corners with 6 Ba and 6 Pd (Pd–P–Pd 120°). Through its 3 P, Au shares edges with 6 Ba, and corners with 6 Ba and 6 Au (Au–P–Au 120°).", "The formation energy is relative to bcc Ba, fcc Pd (ferromagnetic in r²SCAN+rVV10, unlike the real metal; the moments lower that metal by about 10 meV per Pd atom), fcc Au and black P (measured enthalpies usually start from red P or else from white P, which lies higher).", "No lower state came from starting with parallel spins."], "on_the_method": {"known_error": "On compounds with a large volume per atom in our tests, it missed measured formation enthalpies by 0.06 eV per atom and volumes by 1.7% on average. Its competing phases and elements may have used any of our builds. Put on one zero, their energies agreed within 0.13 meV per atom in nine of ten, but about one magnetic run in fifty ended in another state."}}, "run_times": {"relaxation_and_ground_state": ["The learned potential PET-MAD, first guess at the structure, which DFT may not use (6 atoms): 20 s on 4 vCPUs (AMD EPYC).", "r²SCAN+rVV10 single point, 5 runs (6 atoms): from 7 s (256 k-points, light settings) to 17 s (864 k-points) on 4 vCPUs (AMD EPYC), summing to 56 s.", "r²SCAN+rVV10 relaxation (6 atoms, 324 k-points, 4 steps): 12 s on 4 vCPUs (AMD EPYC).", "r²SCAN+rVV10 single point with band energies (6 atoms, 405 k-points, bands at 128 k-points): 17 s on 4 vCPUs (AMD EPYC).", "r²SCAN+rVV10 single point with density of states (6 atoms, 196 k-points, 1,568-point k-mesh for the density of states): 19 s on 4 vCPUs (AMD EPYC).", "r²SCAN+rVV10+SOC single point with density of states (6 atoms, 196 k-points, 1,568-point k-mesh for the density of states): 19 s on 16 vCPUs (AMD EPYC).", "Together these used 13 vCPU-minutes."]}}